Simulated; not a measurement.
{"material": "amorphous Nd₂O₃ on monolayer MoSe₂", "family": "amorphous insulators on monolayer channels", "design": {"channel": "MoSe2", "host": "Nd", "guest": null, "share": 0.4, "nitrogen": 0}, "what": "band alignment of amorphous Nd₂O₃ and monolayer MoSe₂, as the mean of 5 stacks", "method": "A stack is periodic, with one perfect trigonal prismatic sheet of 12 formula units between the two faces of a film of the insulator. The film was melted and quenched alone by the learned potential PET-MAD, with every mass set to 25 u, and four hydrogens on each face, which extra anions balance (two H₂O in an oxide). Restraints kept it within 21 Å, the anions apart, and each hydrogen on an anion near its face. That potential, with D3's dispersion, laid the sheet on the film and set the stack's height. Then r²SCAN+rVV10 relaxed its atoms for up to about eight steps at Γ, and r²SCAN at one other k-point lined up the sheet and the film's middle by the potentials at their atoms. The insulator's edges are medians over 5 cells of the glass alone, which PET-MAD quenched and r²SCAN relaxed. They are from PBE0 with 1/ε∞ of exact exchange, in one snapshot of PET-MAD's zero-point and 300 K vibrations. The sheet is cut from the 2H crystal, as r²SCAN+rVV10 relaxes that. Its edges are the free sheet's in HSE06, each moved as spin–orbit coupling moves r²SCAN's. The code is our DFT code, but for the crystal, the spin–orbit shifts and the glass's ε∞, which are VASP's. VASP is version 6.6.1, in our patched build r9 for the channel, and its unpatched build for the permittivity. Stacks and cells of the glass are tested by their structures, with limits of our own, and those that fail are left out of the means. A stack fails if its film flew apart in the melt, if its film is polarised, if it holds a molecule of N₂, or if it partly crystallised. A cell of the glass fails for either of the last two reasons, and also counts as partly crystallised if neighbouring cations' bond-order vectors q₆ overlap by over 0.5 on average. One with a bond between two anions is also run in r²SCAN on 2×2×2 k-points, and fails unless it has a gap of at least 0.5 eV there. Any that fail several tests are counted under only one. The method's own check against measurements was made without these tests. A film counts as polarised if its ions' formal charges, such as −2 for O, add up to a dipole of over 15 e Å, or if its potential varies by over 1 eV with depth. That potential is r²SCAN's at the atoms, less the bulk glass's, averaged over each of six layers 3 Å deep, and without the part that the two surfaces share in the median of this design's films. The optical permittivity is from r²SCAN in VASP.", "check_against_measurements": {"summary": "This method failed its check, against 20 barriers for holes by photoemission on MoS₂ and WS₂ of one or more layers. A change of insulator was 1.31 eV off (root mean square), where 0.5 was allowed and predicting no change gives 1.28. The values were 1.0 eV off, and the worst, one each of TiO₂ and ZnO, 2.5 eV. Three changes of channel on silica were 0.95 eV off, against 0.57. Six conduction edges by internal photoemission were from 0.4 eV too low to 1.4 eV too high. These figures are from before hydrogen was tethered to the anions in the melt. The channel's gap, which the barrier for electrons subtracts, is unchecked, as are the density, the permittivity and the bonds.", "properties": {}}, "known_limit": "Where our DFT code holds a lanthanide's 4f shell in the core, it uses pslibrary's PAW files with an added f projector. That projector was set by agreement with VASP, so a repeat in VASP isn't wholly independent.", "caveats": ["A stack has a gap if r²SCAN gives it over 0.3 eV at its one k-point. The others are averaged in, and the mean is unsound if they are the majority.", "The learned potential treated Nd as La. DFT has Nd with its 4f shell in the core, so the edges leave out any 4f levels.", "By our own rule, a cell is partly crystallised if its cations' strongest Bragg peak is over half a perfect crystal's. Glassy ones have 0.15 to 0.4 of it, and some lie between.", "The hybrid's gaps of these glasses can miss those of real films by about 2 eV either way. Silica's is 9.9 eV against a measured 8.9 (Afanas'ev and Stesmans, 2000).", "The quick quench leaves defects in some films, such as molecules of water, or silicon with under four anions."], "caution": "Some of these results are doubtful; see the notes after them.", "percent_of_stacks_with_a_gap": null, "channel_gap_ev": 1.799, "values": {"electron_barrier_ev": null, "hole_barrier_ev": null, "insulator_gap_ev": 4.966, "density_g_cm3": 6.457, "optical_permittivity": 4.087}, "standard_errors_of_sampling": {"electron_barrier_ev": null, "hole_barrier_ev": null, "insulator_gap_ev": 0.089, "density_g_cm3": 0.084, "optical_permittivity": 0.039}, "standard_deviation_between_stacks_ev": null, "with_the_glass_edges_from": {"r2scan": {"electron_barrier_ev": null, "hole_barrier_ev": null}, "hse06": {"electron_barrier_ev": null, "hole_barrier_ev": null}, "dielectric_dependent_pbe0_at_rest": {"electron_barrier_ev": null, "hole_barrier_ev": null}}, "tests_of_the_structures": {"stacks": {"calculated": 16, "passed": 5, "partly_crystallised": 11}, "cells_of_the_glass": {"calculated": 6, "passed": 5, "partly_crystallised": 1}}, "estimate_for_four_sheets": {"how": "No such stack was calculated. Four free sheets' edges are placed by the potentials at their outermost sheet's atoms, in the monolayer's line-up. They are from a 6×6 k-mesh, which can widen the gap by about 0.1 eV.", "electron_barrier_ev": null, "hole_barrier_ev": null, "channel_gap_ev": 1.539}, "definitions": "The barrier for holes is the channel's valence edge less the insulator's, and that for electrons is the insulator's conduction edge less the channel's. By our own rule, the glass's valence edge passes over one filled level for every 20 anions, which in oxides usually puts it 0.2 to 0.7 eV under the highest, and with nitrogen can put it further. Its conduction edge passes over up to as many empty levels that are spread over fewer than ten atoms.", "notes_on_the_results": {"caveats": ["The barriers rest on the dipoles of the film's faces, which the potential and the assumed amount of hydrogen set, and the standard errors leave that out. The potential feels no long-range field, and nothing keeps a film unpolarised. So a stack's barriers are for the film's middle, between faces whose own can differ by up to 1 eV in the stacks that count. An insulator that is grown on a sheet may meet it quite differently, and its screening of the sheet's gap isn't included."], "why_null": "Values of percent_of_stacks_with_a_gap, electron_barrier_ev, hole_barrier_ev and standard_deviation_between_stacks_ev that aren't known to be sound are left out."}, "run_times": ["r²SCAN and HSE06 on the channel in our DFT code, 2 runs (3 to 12 atoms): 10 to 58 s each on 16 vCPUs (AMD EPYC).", "melt, quench and vibrations of the glass with PET-MAD, 6 runs (95 atoms): 1,860 to 2,078 s each on 4 vCPUs (AMD EPYC).", "r²SCAN relaxation of the glass in our DFT code, 6 runs (95 atoms): 143 to 691 s each on 16 vCPUs (AMD EPYC, Intel Xeon).", "levels of the glass in our DFT code, once with HSE06 and twice with dielectric-dependent PBE0, 6 runs (95 atoms): 255 to 420 s each on 16 vCPUs (AMD EPYC, Intel Xeon).", "melt and quench of the film with PET-MAD, 16 runs (122 atoms): 848 to 1,740 s each on 4 vCPUs (AMD EPYC, Intel Xeon).", "relaxation of the sheet on the film with PET-MAD and D3, 16 runs (158 atoms): 372 to 625 s each on 4 vCPUs (AMD EPYC).", "r²SCAN+rVV10 relaxation of the stack in our DFT code, 16 runs (158 atoms): 96 to 203 s each on 16 vCPUs (AMD EPYC, Intel Xeon)."]}